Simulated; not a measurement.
{"formula": "WMoTe2Se2", "space_group": "P3m1", "property": "refractive index and optical absorption", "method": {"name": "r²SCAN+rVV10 by independent particles, moved to HSE06's gap, without excitons, local fields, phonons or spin–orbit coupling", "program": "dft", "known_error": "In our test on PbTe, whose gap spin–orbit coupling nearly closes, this method falsely made it a solar cell of 28% efficiency."}, "notes": ["Local fields would lower the index and the absorption most for light polarised perpendicular to its layers. In our tests on four layered semiconductors, that index less the one within the layers was 0.2 to 0.6 too high, so a large birefringence may be half the real one, and a small one many times too small or of the wrong sign. If p, d or f levels of W and Te form a band edge, spin–orbit coupling mixes them, which can brighten a weak or forbidden transition, though not one that parity forbids, and can shrink the spread between polarisations.", "The remaining notes are on the crystal's structure and ground state.", "The ground state's two gaps alone don't show whether spin–orbit coupling has inverted the bands.", "With spin–orbit coupling a gap in r²SCAN+rVV10 is usually too narrow, unless the bands are inverted, so it needn't be nearer the real one than the gap without."], "caution": "Some of these results are doubtful; see the notes after them.", "structure": {"cell": {"a": 3.415, "c": 27.367}, "sites": [["W", "1a", 0, 0, 0], ["W", "1a", 0, 0, 0.4855], ["Mo", "1b", "1/3", "2/3", 0.2361], ["Mo", "1b", "1/3", "2/3", 0.7497], ["Te", "1a", 0, 0, 0.6823], ["Te", "1a", 0, 0, 0.817], ["Te", "1b", "1/3", "2/3", 0.4179], ["Te", "1b", "1/3", "2/3", 0.5531], ["Se", "1a", 0, 0, 0.1769], ["Se", "1a", 0, 0, 0.2954], ["Se", "1b", "1/3", "2/3", 0.0594], ["Se", "1b", "1/3", "2/3", 0.9406]], "relaxed_in": "r²SCAN+rVV10", "starting_structure": "a calculated one from the Alexandria database"}, "values": {"refractive_index_at_long_wavelengths": 3.78, "electronic_permittivity": 14.3, "refractive_index_at_589_nm": 4.52, "refractive_index_at_589_nm_by_polarisation": {"across c": 4.89, "along c": 3.77}, "birefringence_at_long_wavelengths": 0.787, "birefringence_at_589_nm": 1.119, "abbe_number": null, "onset_of_direct_absorption_at_1_per_μm_eV": 1.49, "onset_above_band_gap_eV": 0.86, "onset_of_direct_absorption_at_10_per_μm_eV": 1.65, "direct_absorption_at_589_nm_per_μm": 27, "efficiency_of_an_ideal_solar_cell_0.5_μm_thick_by_direct_absorption_percent": 10.2}, "ground_state": {"method": "r²SCAN+rVV10", "program": "dft", "energy_above_hull_meV_per_atom": 53, "magnetic_order": "none"}, "notes_on_the_results": {"notes": ["Spin–orbit coupling takes much of HSE06's gap, so this spectrum, which lacks it, may be far from the real one.", "Every transition is moved up by 0.23 eV, which makes the least direct gap 0.64 eV, as in HSE06. That is also its band gap.", "The transition across r²SCAN+rVV10's least direct gap, at K, is forbidden or nearly so: its Kane energy 2|p|²/m is under 0.01 eV. The first transition at that point whose mean Kane energy is 1 eV or more lies 0.90 eV higher.", "Direct absorption that is under 1 per μm, but can still matter in a thick piece, begins at the least direct gap of 0.64 eV.", "Some polarisation reaches 1 per μm at 1.49 eV, and at 1.65 eV all of them do, a spread of 0.17 eV. By axis, it is first reached at 1.49 eV across c and 1.65 eV along c.", "Up to 8 eV, the mean ε₂, smoothed by 0.1 eV, has peaks of 15 at 2.7 eV and 16 at 4.7 eV.", "Light of 589 nm lies above the direct gap, so the index there is the real part of a complex one, which we haven't tested and which can change fast with the wavelength. The mean index doesn't rise from 656 nm to 486, where it is 4.70 and 4.53, so it has no Abbe number.", "Sunlight (AM1.5G) offers 61.2 mA/cm² above the band gap of 0.64 eV, of which a film 500 nm thick on a mirror, with no reflection at its front, absorbs 31.7. With only the radiative loss of a perfect absorber with that gap, a film's efficiency would be 10.2%.", "Spin–orbit coupling, which is left out, narrows the least direct gap by 0.31 eV, and may move the onsets by as much. A solar cell's efficiency could be far from this one.", "Spin–orbit coupling may invert these bands, which would make this spectrum's edge false.", "The onsets share the error of HSE06's gap. In our tests on 27 semiconductors to which it gave under 1 eV, HSE06 missed the measured gap by 0.2 eV on average.", "The remaining notes are on the crystal's structure and ground state.", "Another structure of this formula, one from the Materials Project in space group P-3m1, lies 19 meV per atom below the crystal.", "In r²SCAN+rVV10, a gap as narrow as this crystal's is often half the real one, or less."]}, "run_times": {"this_property": ["HSE06 single point with band energies (12 atoms, 64 k-points, bands at 5 k-points): 68 s on 16 vCPUs (AMD EPYC).", "HSE06 single point (12 atoms, 64 k-points): 73 s on 16 vCPUs (Intel Xeon).", "r²SCAN+rVV10 single point with independent-particle optics (12 atoms, 144 k-points, 164 bands, k·p interpolation between the k-points): 2.4 min on 4 vCPUs (Intel Xeon).", "r²SCAN+rVV10 single point with independent-particle optics (12 atoms, 144 k-points, 1 k-point for the optics, 36 empty bands): 2.2 min on 4 vCPUs (Intel Xeon).", "Together these used 56 vCPU-minutes."]}}